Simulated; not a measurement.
{"formula": "TbH3", "space_group": "P-3c1", "property": "orbital make-up of the electronic states", "method": {"name": "r²SCAN, with Löwdin's projections of the states", "program": "our DFT code", "known_error": "In our tests on 61 crystals, our DFT code and VASP agreed within 0.05 eV on a centre and 1 point on a share nine times in ten, but another choice of orbitals often changes a share by 10 to 60% of itself, and typically moves a centre by 0.1 eV, or by 0.3 for an early metal's d and 0.7 for a metal's p."}, "notes": ["Our DFT code projects the states on free atoms' orbitals, made orthogonal by Löwdin's method, and our own script averages over energy, so counts and shares are approximate.", "A shell's centre is the mean energy of the middle 80% of its filled states, over all its element's atoms, and its marks are the means around their 10% and 90% points. Its count includes its share of the bonds, so a formally empty shell has one too.", "Energies are from the Fermi level, and states are counted down to −12 eV, or −17 for Tb 5d. A shell may have gaps between its marks, so its centre is a mean and needn't be a level. Weight in a distant band can pull a mark far out, and the centre too.", "Densities of states are of both spins, and are converged to about 5%, except beside narrow peaks and in dips. Those at the Fermi level are averaged over about 0.1 eV, so beside a steep edge they take in its tail.", "The rest of the states lies in shells that aren't named, such as most elements' outer s, or in no orbital, as between the atoms. Most metals' empty p shells aren't projected on, so their neighbours' counts and shares take in part of that weight.", "The d shell of Tb is wide enough to take in part of the neighbours' states, so its weight in the filled states and at the Fermi level can be too high.", "The remaining notes are on the crystal's structure and ground state.", "Tb is calculated as trivalent, with its 4f electrons held in the core, so their moment and levels are left out. Its PAW file is pslibrary's, regenerated with an added f projector that was set by agreement with VASP."], "caution": "The crystal's structure or ground state is in some doubt; see the notes after the results.", "values": {"filled_shells": {"Tb 5d": {"electrons_per_atom": 2.0, "centre_eV": -3.73, "lower_mark_eV": -5.3, "upper_mark_eV": -2.5}, "H 1s": {"electrons_per_atom": 1.2, "centre_eV": -3.97, "lower_mark_eV": -6.1, "upper_mark_eV": -2.4}}, "states_at_the_fermi_level_per_eV_per_atom": 0.004, "mean_states_per_eV_per_atom_in_ranges_from_the_fermi_level": {"−1.5 to 0 eV": 0.021, "−0.3 to 0 eV": 0.004, "0 to 0.3 eV": 0.006, "0 to 1.5 eV": 0.039}, "shares_at_the_fermi_level_percent": {"Tb 5d": 60, "H 1s": 38, "the rest": 2}, "states_at_the_fermi_level_per_eV_per_atom_of_its_element": {"Tb 5d": 0.009, "H 1s": 0.002}}, "structure": {"cell": {"a": 6.362, "c": 6.635}, "sites": [["Tb", "6f", 0.3372, 0, 0.25], ["H", "2a", 0, 0, 0.25], ["H", "4d", "1/3", "2/3", 0.1869], ["H", "12g", 0.0309, 0.352, 0.9087]], "relaxed_in": "r²SCAN", "starting_structure": "a calculated one from the Materials Project"}, "ground_state": {"method": "r²SCAN", "program": "our DFT code", "energy_above_hull_meV_per_atom": 0, "magnetic_order_without_4f_moments": "none"}, "notes_on_the_results": {"notes": ["Within 1.5 eV of the Fermi level the density of states, per eV and atom and averaged over about 0.1 eV, is highest (0.10) at the upper end of that range. Within 1.5 eV of the Fermi level it is lowest (0.002) at −0.05 eV.", "The remaining notes are on the crystal's structure and ground state.", "The ground state's bands, in r²SCAN, touch or overlap only slightly, and that functional can close a real gap."]}, "run_times": {"this_property": ["Our DFT code, r²SCAN single point with density of states (24 atoms, 294 k-points, 1,440-point k-mesh for the density of states): 14 s on 16 vCPUs (AMD EPYC)."]}}